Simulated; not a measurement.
{"formula": "C13H10N2O8", "space_group": "P-1", "property": "Bader charges", "method": {"name": "r²SCAN+rVV10, with Bader's analysis of the density", "program": "our DFT code", "known_error": "In our tests on over 100 crystals, our DFT code's and VASP's mean charges of an element differed by 0.01 e in the median, and by about 0.3 e at most, in perchlorates, where our DFT code's match a calculation with all the electrons."}, "notes": ["Sites are numbered by element in the order of the structure's list, and are given only where an element's atoms differ by 0.05 e or more.", "A Bader charge is not an oxidation state: in a salt it's usually smaller, and in an alloy it also counts how the atoms share the space.", "Our own script averages the atoms' charges, and gives any maximum of the density on a bond between two like atoms of a non-metal or metalloid to those atoms.", "The remaining notes are on the crystal's structure and ground state.", "In a crystal of molecules, the gap in r²SCAN+rVV10 was typically 35 to 45% narrower than by G₀W₀ in our tests."], "values": {"mean_charges_e": {"C": 0.67, "H": 0.39, "O": -1.24, "N": -1.35}, "charges_of_unlike_sites_e": {"C1": 1.1, "C2": 1.69, "C3": 0.42, "C4": 1.71, "C5": 0.0, "C6": -0.03, "C7": 1.73, "C8": -0.03, "C9": 0.01, "C10": 0.42, "C11": 0.0, "C12": -0.01, "C13": 1.73, "H1": 0.55, "H2": 0.55, "H3": 0.23, "H4": 0.66, "H5": 0.13, "H6": 0.66, "H7": 0.66, "H8": 0.13, "H9": 0.18, "H10": 0.16}, "mean_basin_volumes_Å3": {"C": 8.3, "H": 3.4, "O": 16.4, "N": 14.2}}, "structure": {"cell": {"a": 7.505, "b": 9.61, "c": 9.743, "alpha": 88.08, "beta": 67.23, "gamma": 70.16}, "sites": [["C", "2i", 0.0392, 0.3301, 0.0667], ["C", "2i", 0.2266, 0.7065, 0.3329], ["C", "2i", 0.2666, 0.5669, 0.7471], ["C", "2i", 0.2548, 0.0367, 0.6914], ["C", "2i", 0.2493, 0.8847, 0.4995], ["C", "2i", 0.2548, 0.0218, 0.5372], ["C", "2i", 0.2523, 0.2832, 0.4506], ["C", "2i", 0.2603, 0.1258, 0.4304], ["C", "2i", 0.2593, 0.8451, 0.3606], ["C", "2i", 0.2979, 0.6006, 0.8684], ["C", "2i", 0.279, 0.0818, 0.2887], ["C", "2i", 0.2838, 0.9427, 0.2507], ["C", "2i", 0.333, 0.8968, 0.0907], ["H", "2i", 0.0202, 0.3957, 0.2753], ["H", "2i", 0.0807, 0.6994, 0.0873], ["H", "2i", 0.2042, 0.2855, 0.0026], ["H", "2i", 0.239, 0.9575, 0.9297], ["H", "2i", 0.2354, 0.8082, 0.5835], ["H", "2i", 0.2276, 0.5154, 0.3991], ["H", "2i", 0.2802, 0.2333, 0.6575], ["H", "2i", 0.2992, 0.158, 0.2047], ["H", "2i", 0.3724, 0.5165, 0.6358], ["H", "2i", 0.4369, 0.5894, 0.8832], ["O", "2i", 0.1699, 0.69, 0.2344], ["O", "2i", 0.2031, 0.9867, 0.0395], ["O", "2i", 0.2066, 0.3713, 0.3606], ["O", "2i", 0.2625, 0.1566, 0.742], ["O", "2i", 0.2528, 0.9307, 0.7662], ["O", "2i", 0.2543, 0.6077, 0.4257], ["O", "2i", 0.2928, 0.3235, 0.5536], ["O", "2i", 0.4858, 0.7905, 0.0176], ["N", "2i", 0.0562, 0.6105, 0.7907], ["N", "2i", 0.1057, 0.6644, 0.9817]], "relaxed_in": "r²SCAN+rVV10", "starting_structure": "a measured one from the Crystallography Open Database"}, "ground_state": {"method": "r²SCAN+rVV10", "program": "our DFT code", "energy_above_hull_meV_per_atom": 174, "magnetic_order": "none"}, "notes_on_the_results": {"notes": ["The remaining notes are on the crystal's structure and ground state.", "Its volume ends 6% smaller than in the measured structure from which it began. The calculation leaves out thermal and zero-point expansion."]}, "run_times": {"this_property": ["Our DFT code, r²SCAN+rVV10 single point with Bader charges (66 atoms, 75 k-points): 51 s on 16 vCPUs (AMD EPYC)."]}}